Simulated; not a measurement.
{"formula": "KHg2FeCl8", "space_group": "P-1", "property": "relaxed structure and formation energy", "method": {"name": "r²SCAN+U+rVV10 (U = 2.5 eV on Fe)", "program": "dft", "known_error": "On oxides and halides with a U in our tests, it missed measured formation enthalpies by 0.03 eV per atom and volumes by 2% on average. Its competing phases and elements may have used any of our builds. Put on one zero, their energies agreed within 0.13 meV per atom in nine of ten, but about one magnetic run in fifty ended in another state."}, "notes": ["A learned potential took the relaxation's first steps, and DFT finished it. No distortion of lower symmetry was looked for, except any that an order of spins or orbitals brings, so the crystal may be unstable against one.", "The values with spin–orbit coupling rest on a further run, with no atom moved and the spins started along c. All the others leave it out.", "The hull is built from a list of measured and predicted phases of these elements, in the same method. Most of those were relaxed by a learned potential and then loosely by DFT, which in a few left the potential's cell as it was.", "The energies of the metals with a U, and of O₂, F₂ and Cl₂, each have a shift that is fitted to measured formation enthalpies.", "A label such as Cl1 counts that element's sites, in the structure's order.", "The formation energy is relative to bcc K, solid Hg, Fe's fitted energy and Cl₂'s fitted energy.", "Our list of phases has no other structure of this formula, so none was compared.", "Its gap is called direct or indirect in the zone of the magnetic cell, which is twice as large as the crystal's primitive cell and folds its bands.", "In our tests on five chlorides and bromides, the gap in r²SCAN with a U was up to 1.5 eV too narrow.", "r²SCAN+U+rVV10 can choose the wrong magnetic order, or give one to a crystal that really has none."], "caution": "Some of these results are doubtful; see the notes after them.", "values": {"formation_energy_eV_per_atom": -1.083, "energy_above_hull_meV_per_atom": 48, "band_gap_eV": 2.13, "gap_is_direct": false, "least_direct_gap_eV": 2.16, "density_g_per_cm3": 4.12, "volume_Å3_per_atom": 26.2, "magnetic_order": "antiferromagnetic", "kind_of_order_is_decided_in_this_method": true, "net_moment_μB_per_formula_unit": 0.0, "formation_energy_with_spin_orbit_eV_per_atom": -1.079, "band_gap_with_spin_orbit_eV": 2.1, "dimensions_of_bonding": 3, "is_polar": false, "nearest_neighbours_Å": {"Fe–Cl": 2.32, "Hg–Cl": 2.43, "K–Cl": 3.05}, "neighbours": {"K": "8 Cl (6 at 3.05 to 3.25 and 2 at 3.92 Å) [2 more Cl at 4.16 Å]", "Hg": "5 Cl at 2.43 to 2.98 Å [1 more Cl at 3.39 Å]", "Fe": "6 Cl (2 at 2.32 and 4 at 2.44 Å) [FeCl₆ octahedron]", "Cl1 and Cl2": "1 Fe at 2.32 to 2.44 Å, 1 Hg at 2.68 to 2.98 Å and 1 K at 3.05 to 3.25 Å", "Cl3": "1 Fe at 2.44 Å and 1 Hg at 2.45 Å (Fe–Cl–Hg 96°)", "Cl4": "2 Hg at 2.43 and 2.84 Å (95° apart) and 2 K at 3.17 and 3.92 Å"}, "shortest_distances_of_other_pairs_Å": {"Hg–Fe": 3.63, "Hg–Hg": 3.9}, "lowest_mixture_of_other_formulas": [{"formula": "HgCl2", "space_group": "Pnma", "share_of_atoms": 0.5, "formation_energy_eV_per_atom": -0.77, "structure_is_from": "the Materials Project"}, {"formula": "KFeCl4", "space_group": "P2_1/c", "share_of_atoms": 0.5, "formation_energy_eV_per_atom": -1.492, "structure_is_from": "the Materials Project"}], "energy_above_that_mixture_meV_per_atom": 48}, "structure": {"cell": {"a": 6.304, "b": 6.494, "c": 8.553, "alpha": 114.18, "beta": 90.7, "gamma": 98.99}, "sites": [["K", "1a", 0, 0, 0], ["Hg", "2i", 0.497, 0.2422, 0.7775], ["Fe", "1b", 0, 0, 0.5], ["Cl", "2i", 0.0732, 0.7125, 0.2237], ["Cl", "2i", 0.1615, 0.8202, 0.6424], ["Cl", "2i", 0.3458, 0.2372, 0.5103], ["Cl", "2i", 0.4788, 0.2744, 0.0703]], "relaxed_in": "r²SCAN+U+rVV10 (U = 2.5 eV on Fe)", "before_relaxation": {"source": "a calculated one from the Alexandria database", "space_group": "P-1", "cell": {"a": 6.478, "b": 7.294, "c": 8.836, "alpha": 112.08, "beta": 91.24, "gamma": 96.19}, "sites": [["K", "1a", 0, 0, 0], ["Hg", "2i", 0.4745, 0.2834, 0.783], ["Fe", "1b", 0, 0, 0.5], ["Cl", "2i", 0.1316, 0.7821, 0.2405], ["Cl", "2i", 0.1903, 0.8697, 0.6477], ["Cl", "2i", 0.2937, 0.2701, 0.5338], ["Cl", "2i", 0.4414, 0.2841, 0.0605]]}}, "notes_on_the_results": {"notes": ["The crystal's relaxation moved far from the starting structure.", "Through its 5 Cl, Hg shares edges with 1 Hg and 1 Fe, and a corner with 1 Fe. Through its 6 Cl, Fe shares edges with 2 Hg, and corners with 2 Hg. That count leaves out K.", "The strongest bonds, judged by their lengths, form a three-dimensional network, which would be layers without the Hg–Cl bonds of 2.84 Å or more.", "Occupations of the d shells' natural orbitals, out of 1 for each spin, with U = 2.5 eV on Fe: Fe, majority 1.00 × 5 and minority 0.36, 0.30, 0.09, 0.08, 0.06."]}, "run_times": {"relaxation_and_ground_state": ["The learned potential PET-OMat, first guess at the structure, which DFT may not use (12 atoms): 8 s on 4 vCPUs (Intel Xeon).", "r²SCAN+U+rVV10 single point, 15 runs (spin-polarised): from 8 s (24 atoms, 12 k-points, light settings) to 49 s (24 atoms, 32 k-points, light settings) on 16 vCPUs (Intel Xeon), summing to 4.3 min.", "r²SCAN+U+rVV10 single point, 7 runs (12 atoms, 24 k-points, light settings): from 18 s to 33 s (spin-polarised) on 4 vCPUs (Intel Xeon), summing to 3.4 min.", "r²SCAN+U+rVV10 relaxation, 5 runs (spin-polarised): from 6 s (12 atoms, 36 k-points, 2 steps) to 43 s (24 atoms, 72 k-points, 2 steps) on 16 vCPUs, summing to 2.3 min.", "r²SCAN+U+rVV10 single point with band energies, 3 runs (24 atoms, spin-polarised): from 9 s (12 k-points, bands at 13 k-points) to 91 s (72 k-points, bands at 78 k-points) on 16 vCPUs, summing to 2.2 min.", "r²SCAN+U+rVV10+SOC single point with band energies (24 atoms, 12 k-points, bands at 13 k-points): 48 s on 16 vCPUs (Intel Xeon).", "Together these used 2.8 vCPU-hours."]}}